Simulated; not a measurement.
{"formula": "MgV2O4", "space_group": "Pbcm", "property": "orbital make-up of the electronic states", "method": {"name": "r²SCAN+U (U = 1 eV on V), with Löwdin's projections of the states", "program": "our DFT code", "known_error": "In our tests on eleven compounds of Cr to Ni, VASP's U, which acts on other orbitals than our DFT code's, gave the d states 1 to 9 points more of the valence edge, in one made the lowest empty state another band's, and moved the d states' centre up by up to 0.4 eV and the anion's p down by up to 0.6 in the five where those were compared, while another choice of orbitals often changes a share by 10 to 60% of itself."}, "notes": ["Our DFT code projects the states on free atoms' orbitals, made orthogonal by Löwdin's method, and our own script averages over energy, so counts and shares are approximate.", "A shell's centre is the mean energy of the middle 80% of its filled states, over all its element's atoms, and its marks are the means around their 10% and 90% points. Its count includes its share of the bonds, so a formally empty shell has one too.", "What a shell has below the lowest energy that is counted, as in the 2s bands of N, O and F, is left out, so its count can be short.", "Energies are from the valence-band top, and states are counted down to −12 eV. A shell may have gaps between its marks, so its centre is a mean and needn't be a level. Weight in a distant band can pull a mark far out, and the centre too.", "The U lowers the filled states of the shell that it acts on and raises the empty ones, so these figures depend on its size.", "The shares of the highest filled and the lowest empty state are means over any states that are degenerate with them. Those within 0.3 eV can differ, since a flatter band nearby can outweigh that state.", "The rest of the states lies in shells that aren't named, such as most elements' outer s, or in no orbital, as between the atoms. Most metals' empty p shells aren't projected on, so their neighbours' counts and shares take in part of that weight.", "The remaining notes are on the crystal's structure and ground state.", "In our tests on oxides, the gap in r²SCAN with a U missed measured ones by 0.5 eV on average, and was about as often too wide as too narrow.", "r²SCAN+U can choose the wrong magnetic order, or give one to a crystal that really has none."], "caution": "The crystal's structure or ground state is in some doubt; see the notes after the results.", "values": {"filled_shells": {"V 3d": {"electrons_per_atom": 3.2, "centre_eV": -2.48, "lower_mark_eV": -6.1, "upper_mark_eV": -0.1}, "O 2p": {"electrons_per_atom": 5.1, "centre_eV": -4.41, "lower_mark_eV": -6.3, "upper_mark_eV": -2.5}}, "shares_within_0.3_eV_of_the_valence_band_top_percent": {"V 3d": 79, "O 2p": 19, "the rest": 2}, "shares_within_0.3_eV_of_the_conduction_band_bottom_percent": {"V 3d": 86, "O 2p": 13, "the rest": 2}, "shares_of_the_highest_filled_state_percent": {"V 3d": 76, "O 2p": 22, "the rest": 2}, "shares_of_the_lowest_empty_state_percent": {"V 3d": 87, "O 2p": 11, "the rest": 2}}, "structure": {"cell": {"a": 2.876, "b": 9.657, "c": 9.734}, "sites": [["Mg", "4d", 0.2236, 0.1338, 0.25], ["V", "8e", 0.2625, 0.6194, 0.5726], ["O", "4c", 0.2135, 0.25, 0], ["O", "4d", 0.2827, 0.7865, 0.25], ["O", "8e", 0.2614, 0.5238, 0.1147]], "relaxed_in": "r²SCAN+U (U = 1 eV on V)", "starting_structure": "a calculated one from the Materials Project"}, "ground_state": {"method": "r²SCAN+U", "program": "our DFT code", "energy_above_hull_meV_per_atom": 62, "magnetic_order": "antiferromagnetic"}, "notes_on_the_results": {"notes": ["The remaining notes are on the crystal's structure and ground state.", "The crystal lies 62 meV per atom above another structure of this formula, one from the Materials Project in space group I4_1/a.", "The electrons with a U may settle in several states, and this is the lowest that a search found in this cell."]}, "run_times": {"this_property": ["Our DFT code, r²SCAN+U single point with density of states (56 atoms, 45 k-points, 360-point k-mesh for the density of states, spin-polarised): 11 min on 16 vCPUs (Intel Xeon)."]}}